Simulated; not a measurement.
{"material": "bilayer CrGa₂S₄", "family": "van der Waals bilayers", "design": {"layer": "CrGa2S4"}, "method": "The DFT code. r²SCAN+rVV10 with PAW at 500 eV (700 eV for the lattice) and 0.1 eV of Gaussian smearing, on two layers in about 14 Å or more of vacuum. The lattice and atoms are relaxed, and again with the layers pressed up to 1.2 Å closer, and the lower minimum is kept. Then one layer is moved in steps of 0.1 to 0.25 Å, and the planes of atoms are nudged. Band gaps are found on a k-mesh, where any spin–orbit shift is r²SCAN's, and any shift to HSE06 is interpolated from a mesh that may be coarser.", "check_against_measurements": {"summary": "Against the shear modes of few-layer graphene, hBN and 18 stacks of chalcogenides, measured by Raman scattering or pump and probe, the mean shear stiffness was 38% off in a change between two of them, and it met the check's bar only without Bi₂Te₃ (Zhao et al., 2014), which had been set aside beforehand. It was too low in every case, and by 26 to 62% in the tellurides, among them MnBi₂Te₄ (Bartram et al., 2022), the only magnet or ternary, and one crystal's softer direction was threefold off (Froehlicher et al., 2017). Against breathing modes the normal stiffness was too low in 17 of 20 crystals, and most of its error is from Bi₂Te₃ and MnBi₂Te₄, whose measurements others contradict. The gap was 0.15 Å wider on average than 26 bulk crystals' (Crystallography Open Database), or 0.08 Å without the four whose outermost atoms are pnictogens. The work of separation missed its bar, and at 0.19 J/m² off in a change did no better than predicting none.", "properties": {"shear stiffness": {"bar": "met", "least_change_taken_as_resolved": "40%"}, "normal stiffness": {"bar": "missed, with an error in a change of 76% on all 20 crystals, against a bar of 28%, and 104% for predicting no change", "least_change_taken_as_resolved": "80%"}, "gap between the layers": {"bar": "missed, with an error in a change of 0.33 Å, against a bar of 0.15, and 0.64 for predicting no change", "least_change_taken_as_resolved": "0.35 Å"}}, "failed": {"work of separation": "an error in a change of 0.19 J/m², against a bar of 0.10 and 0.19 for predicting no change"}}, "no_result": "The stack is not at a minimum: its energy falls as some of its planes move.", "run_times": ["r²SCAN+rVV10 relaxation of the lattice in the DFT code, 2 runs (14 atoms): 209 to 240 s each on 16 vCPUs (AMD EPYC, Intel Xeon).", "r²SCAN+rVV10 relaxation, 3 runs (7 to 14 atoms): 20 to 27 s each on 16 vCPUs (AMD EPYC, Intel Xeon).", "r²SCAN+rVV10 single points, 90 runs (14 atoms): 12 to 515 s each on 16 vCPUs (AMD EPYC, Intel Xeon)."]}